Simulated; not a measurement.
{"property": "adsorption energy beyond DFT", "adsorbate": "HF", "adsorbate_name": "hydrogen fluoride", "adsorbate_formula": "HF", "surface": "a free monolayer of WS₂", "series": ["Adsorption of the hydrides of C, N, O and F on a free monolayer of WS₂, changing the element", "Adsorption of the hydrogen halides on a free monolayer of WS₂, changing the halogen", "Adsorption of fluorinating gases on a free monolayer of WS₂, changing the gas", "Adsorption of HF on layered materials, changing the material"], "definition": "The energy of the slab with one adsorbate, less those of the relaxed clean slab and the free adsorbate, so that a negative one means binding. It has no zero-point, thermal or spin–orbit term.", "slab": "The sheet has the bulk crystal's lattice, and one atom is held so that it can't drift. Its cell has 32 S and 16 W, and one adsorbate on one side, which is 0.72 per nm².", "structures": "A value beyond DFT is from single points on r²SCAN+rVV10's lattice and structures, and not at its own minimum. The structure with the adsorbate is the lowest found in which it stays whole, from poses that learned potentials proposed. No atom of it is within bonding distance of the surface. It donates 1 hydrogen bond.", "methods": {"RPA": "Exact exchange and the RPA's correlation on PBEsol's orbitals, with PAW, cutoffs of 570 eV for the orbitals and 200 eV for the response, and the DFT code's own corrections for that cutoff and for the mesh. It takes the whole slab, without spin, in a cell 16 Å high, with the k-point (0.5, 0.5), and the free adsorbate in a box. rSE adds renormalised single excitations.", "the functionals": "Plane-wave PAW DFT, with a dipole correction and Gaussian smearing of 0.01 eV, extrapolated to none. r²SCAN+rVV10 relaxed the slabs at a cutoff of 570 eV with a shifted 2×2 mesh. rev-vdW-DF2, RPBE-D3, HSE06-D3 and ωB97M-V are self-consistent single points on those structures, at 510 eV (570 for ωB97M-V). D3 is the dftd3 library's, with zero damping for RPBE and Becke–Johnson damping for HSE06. The free adsorbate is in a box, at Γ. The DFT code's cutoffs are the middle of a smooth edge, and its single points have its search for lower electronic states. The slab's runs have no spin, and that with the adsorbate was tested for a magnetic state."}, "known_errors": {"beyond DFT": "This sort of face and adsorbate is unchecked against measurements. In 76 adsorptions on covalent faces, mostly weak ones (with a median of 0.4 eV), correcting a cluster to CCSD(T) moved RPA+rSE by 0.03 eV (6%) on average, and the RPA alone lay 0.09 eV (17%) from the result. In tests of convergence alone, a finer mesh or a higher response cutoff moved the RPA by 0.01 eV (1%) on average.", "the functionals": "Against 9 measured energies of hydrocarbons, N₂ and CO on graphite or graphene, r²SCAN+rVV10 passed our check. It missed them by 0.01 eV on average (3% of their mean), and changes between like cases by 0.02 eV (7%). The other methods' errors in the energies were 6% in rev-vdW-DF2 and 6% in RPBE-D3. None of those adsorbates had F, so this case counts as unchecked. In 76 adsorptions of molecules on silicon and, less often, its oxide and nitride, mostly weak ones, the mean differences from our values corrected to CCSD(T) were 8% (0.05 eV) for r²SCAN+rVV10, 10% for rev-vdW-DF2, 12% for ωB97M-V, 15% for RPBE-D3 and 17% for HSE06-D3. In 70 random cases, two searches that were at least as thorough as this one differed by over 0.05 eV in five (by up to 1.2 eV, or about 50%), and in a sixth only one of them found a minimum with the molecule whole. So a lower structure is missed in a few per cent or more. In 25 cases, 1.3 to 2 times the area moved the energy by 0.02 eV on average (1%), and 0.19 at most. In 27 cases on nine crystalline faces, a slab half as thick again moved it by 0.01 eV on average (1%) and 0.08 at most, but on rutile TiO₂(110) the thickness moved it by up to 0.3 eV (12%)."}, "doubts": ["Some of these results are doubtful; see the notes after them."], "adsorption_energy_eV": {"RPA+rSE": -0.12, "RPA": -0.07, "r²SCAN+rVV10": -0.15, "rev-vdW-DF2": -0.14, "RPBE-D3": -0.15, "HSE06-D3": -0.16, "ωB97M-V": -0.13}, "agreement": "All the methods agree on the sign.", "parts_of_RPA+rSE_eV": {"without_correlation": 0.15, "RPA_correlation": -0.22, "single_excitations": -0.05}, "structure": {"about": "In Å, from the slab's nearest atom, with z along the outward normal.", "cell_ang": [[12.682, 0.0, 0.0], [-6.341, 10.983, 0.0], [0.0, 0.0, 20.0]], "adsorbate": ["F -0.01 -1.43 2.88", "H -0.01 -0.83 2.17"], "nearest_atoms_of_the_slab": ["S 0.00 0.00 0.00", "S -1.59 -2.75 0.01", "S 1.59 -2.75 0.01", "W 0.00 -1.84 -1.55", "S -3.17 0.00 0.01", "S 3.17 0.00 0.01", "W -1.59 0.92 -1.55", "W 1.59 0.92 -1.55", "S -1.59 2.75 0.01", "S 1.59 2.75 0.01"]}, "notes_on_the_results": {"doubts": ["Single excitations make 45% or more of RPA+rSE's value, and in such cases it has mostly bound more strongly than CCSD(T), by about a quarter."]}, "run_times": ["the RPA on PBEsol's orbitals, in the DFT code, 2 runs (48 to 50 atoms): 30 to 33 s each on one H200.", "the RPA on PBEsol's orbitals, in the DFT code (2 atoms): 12 s on one H100."]}